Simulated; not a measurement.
{"formula": "GaN", "space_group": "P6_3mc", "property": "point defect", "of": {"defect": "interstitial Ga"}, "method": {"name": "r²SCAN supercell at one k-point, searched from several starting structures in PBEsol, relaxed in VASP, given its energies by single points in our DFT code, corrected for its size, and set against HSE06's band edges, with VASP's changes of energy in a larger supercell of 140 atoms", "program": "VASP 6.6.1 for the supercells' structures, with our DFT code for their energies, our DFT code for the band edges and the permittivity, and pydefect 0.10.1 for the correction", "known_error": "This sort of defect wasn't checked systematically, but donors' levels deeper than 0.1 eV were 0.4 eV from measured ones on average, and anion vacancies' 0.6 eV; formation energies were 0.5 eV off for Schottky and Frenkel pairs, nearly all in halides, and a like calculation of neutral oxygen vacancies was 0.8 eV off; those tests had no larger supercell. All those tests but the oxygen vacancies' had VASP's energies for the supercells, and not our DFT code's. The cells weren't relaxed again in our DFT code, which would usually change the energies only slightly. A capture's relaxation and emission peak are more sensitive to that."}, "notes": ["Charges from +3 to +1 were calculated, in a supercell of 72 atoms whose images lie 9.5 Å apart. There, at one mean-value k-point, away from Γ, VASP relaxed seven defect structures with PBEsol, and then, with r²SCAN, the best at each charge that the defect held. A relaxation stops, often at its first step in the second functional, once it is predicted to gain under 4 meV more in the first or 8 meV in the second, and that gain is counted. One that runs out of steps may have up to 50 meV left. The size correction (after Kumagai and Oba) uses a static permittivity of 9.6 to 10.6 by axis.", "N₂ is taken as no richer than at 1000 K and 1 bar, and all else is at 0 K.", "The remaining notes are on the crystal's structure and ground state.", "The gap in r²SCAN is typically 20 to 30% too narrow, by our tests."], "caution": "Some of these results are doubtful; see the notes after them.", "structure": {"cell": {"a": 3.183, "c": 5.183}, "sites": [["Ga", "2b", "1/3", "2/3", 0], ["N", "2b", "1/3", "2/3", 0.3768]], "relaxed_in": "r²SCAN", "starting_structure": "a calculated one from the Materials Project"}, "values": {"host_band_gap_eV": 3.2, "stable_charges": [3, 2, 1, 0], "further_charges_may_be_stable": true, "transition_levels": [{"charges": "+3/+2", "above_valence_band_eV": 1.88, "below_conduction_band_eV": 1.32}, {"charges": "+2/+1", "above_valence_band_eV": 2.31, "below_conduction_band_eV": 0.89}, {"charges": "+1/0", "above_valence_band_eV": null, "below_conduction_band_eV": null}], "formation_energy_with_fermi_level_at_valence_band_top_eV": {"+3": 1.11, "+2": 2.99, "+1": 5.3, "0": 8.47}, "formation_energy_with_fermi_level_in_mid_gap_eV": 5.91, "growth_for_these_energies": {"favours_the_defect": "most", "chemical_potentials_from_elements_at_0_K_eV": {"Ga": 0.0}, "in_equilibrium_with": ["elemental Ga"]}, "opposite_growth": {"chemical_potentials_from_elements_at_0_K_eV": {"Ga": -0.28}, "in_equilibrium_with": ["N₂ gas at 1000 K and 1 bar"], "adds_to_formation_energy_eV": 0.28}, "unpaired_electrons": {"+3": 0, "+2": 1, "+1": 0}, "capture_of_a_carrier": {"charge_before": 2, "captures": "hole", "zero_phonon_line_eV": 1.88, "relaxation_energy_eV": 0.63, "mean_phonon_energy_meV": 71, "huang_rhys_factor": 8.9, "classical_barrier_to_nonradiative_capture_eV": 0.62, "emission_peak_if_radiative_eV": 1.25, "emission_width_at_300_K_eV": 0.53}}, "ground_state": {"method": "r²SCAN", "program": "our DFT code", "energy_above_hull_meV_per_atom": 0, "magnetic_order": "none"}, "notes_on_the_results": {"notes": ["Aligned by the mean electrostatic potential, HSE06's valence-band top lies 0.56 eV below r²SCAN's, and its conduction-band bottom 0.30 eV above r²SCAN's, whose gap is 2.34 eV with the supercell's settings. Unless it is said below, a deep level stays put while those edges move, so its depth changes by that edge's shift.", "The formation energies and levels are from single points in our DFT code with r²SCAN, at the same k-point, on the structures that VASP relaxed: the perfect cell's and the defect's at charges of +3, +2 and +1. The elements' energies are our DFT code's too, as the chemical potentials are. The structures, the spins, the orbitals that decide which states count, the band masses, the changes in the larger supercell and the relaxation that follows a capture are VASP's. So are r²SCAN's own gap and band edges above.", "With r²SCAN, VASP also relaxed the states that are stable or nearly so in a larger supercell, of 140 atoms whose images lie 12.2 Å apart, and corrected them likewise. That changed their energies by −0.22 eV at +3, −0.13 eV at +2 and −0.11 eV at +1. The results include those changes, while the structures, the relaxation that follows a capture and any other state's energy are the first cell's. A still larger cell might move the formation energy by up to as much again, either way.", "At a charge of +3, it has 3 N at 1.97 Å and 3 Ga at 2.37 Å. At a charge of +2, with one unpaired electron and 36% of the atoms' spin on one Ga, it has 3 N at 1.97 Å and 3 Ga at 2.38 Å. At a charge of +1, it has 3 N at 2.02 Å and 3 Ga at 2.35 Å.", "At a charge of +2 the defect can capture a hole from the valence-band top, which frees 1.88 eV. The atoms then move, by 2.4 amu^½ Å in mass-weighted distance, and give 0.63 eV to phonons, so the emission peaks at 1.25 eV. Of that relaxation, 0.17 eV is the correction for the cell's size, mostly for the ions' polarisation beyond it. The motion and its forces are only those within the cell. By the forces that set off that motion, the phonons' mean energy is 71 meV, and so the Huang–Rhys factor is 8.9. That makes the band 0.50 eV wide at half its height in the cold, and 0.53 eV at 300 K. The two states' parabolas cross 0.62 eV up, which is the classical barrier to capture without light. Any error in HSE06's gap passes into these energies. Stiff modes rule the phonons' mean energy, so the Huang–Rhys factor is a lower bound. In our tests in GaN, this method's emission peaks were 0.15 to 0.9 eV too low.", "No run was made at a charge of 0, so a deeper state there isn't ruled out. No run was made at a negative charge, since the search stops where PBEsol shows no level of the defect's own for more electrons, so such a state isn't ruled out. No search was made for a distortion that traps its electron on the host's atoms, and one so light is taken to stay free.", "The size correction reaches 2.4 eV in the first supercell, so the energy at a charge of +3 is less sure. Each charge's spin was chosen in PBEsol, at a k-point that splits degenerate levels, so a higher one may be the true one. Only the nearest neighbours are listed, so longer bonds may be left out. HSE06 often makes so wide a gap too narrow, by a few tenths of an eV or, in the widest, by over 2 eV, so levels may lie further from one edge or both than is given, and one just inside the true gap may be missed. The edges' error also passes into the formation energies of charged states, and of those with a shallow or localised carrier.", "At some charges this defect may be lower with a carrier that traps itself beside it, since such a trap wasn't sought at every charge. So the values that this is likeliest to change aren't given, and the others are for the structures that were found."]}, "run_times": {"this_property": ["Our DFT code, r²SCAN single point, 5 runs: from 5 s (4 atoms, 245 k-points) to 55 s (73 atoms, 1 k-point, spin-polarised, charged cell) on 4 vCPUs, summing to 2.8 min.", "Our DFT code, HSE06 single point (4 atoms, 245 k-points): 9 s on 16 vCPUs (AMD EPYC).", "Our DFT code, r²SCAN single point with band energies (4 atoms, 486 k-points, bands at 4 k-points): 3 s on 4 vCPUs (AMD EPYC).", "Our DFT code, r²SCAN DFPT Γ-point phonons, permittivity and Born charges with their ground state (4 atoms, 486 k-points, 486-point k-mesh for the density and further k-points of its own for the field's response): 17 s on 4 vCPUs (AMD EPYC).", "pydefect, finite-size charge corrections, 15 runs: 1 to 3 s each on 4 vCPUs (AMD EPYC), summing to 31 s.", "Its runs, timed or not, include those on the perfect crystal, and any on an element, but not those behind its hull of competing phases."]}}